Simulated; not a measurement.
{"formula": "CePt2B", "space_group": "P6_222", "property": "surface energy and work function", "of": {"face": "(1 0 -1 1)", "terminations": ["CePt, with Pt at 0.54 Å beneath it as cut", "Ce, with CePt at 0.71 Å beneath it as cut"]}, "method": {"name": "r²SCAN on a slab", "program": "dft", "known_error": "In our r²SCAN tests on four faces of Fe and Ni, work functions were 0.25 to 1.0 eV too low, and Fe's mean surface energy matched measurement; other magnets' are untested."}, "notes": ["The slab was started in the crystal's magnetic order, and no other was tried at the face.", "Its f electrons can settle in other orbitals than the crystal's, which isn't checked directly. In our tests that moved a metal's surface energy by about 0.1 J/m², and made an oxide's far too high.", "The surface stress is rough: in our test on one face of a metal, it went from 0.8 to 1.9 N/m with the mesh and the thickness.", "The moments are sizes, for each element's outermost atoms, however deep those lie. Each is within a sphere whose radius is about 0.4 of its atom's shortest bond, so a change in that bond at the face changes the value by that alone.", "The slab's two sides differ, so its energy and stress are their means, and any pair of numbers is in the order of the terminations.", "The slab is bare and stoichiometric. A learned potential (PET-OMat) chose its cut and starting positions, from which r²SCAN relaxed it, with its middle held. A reconstruction may have been missed, and no other thickness was tried.", "The values leave out spin–orbit coupling.", "The remaining notes are on the crystal's structure and ground state.", "r²SCAN leaves the 4f electron of trivalent Ce at the Fermi level, which can make an insulator a metal. A partly filled 4f shell has several states in r²SCAN, and a calculation can end in one that is up to 0.1 eV per atom above the lowest.", "r²SCAN can give a metal moments that are too large, or that the real one lacks, and can choose the wrong order."], "caution": "Some of these results are doubtful; see the notes after them.", "values": {"mean_surface_energy_J_per_m2": 1.5, "work_function_eV": [3.17, 2.29], "mean_tensile_surface_stress_averaged_over_directions_N_per_m": 1.7, "outer_atoms_move_out_from_slab_middle_A": [{"Ce": 0.01, "Pt": -0.29}, {"Ce": -0.17}], "moment_within_spheres_of_topmost_atoms_μB": [{"Ce": 1.02}, {"Ce": 1.03}], "their_moment_within_spheres_in_the_crystal_μB": [{"Ce": 0.92}, {"Ce": 0.92}]}, "structure": {"cell": {"a": 5.481, "c": 7.972}, "sites": [["Ce", "3c", 0.5, 0, 0], ["Pt", "6i", 0.1533, 0.3066, 0], ["B", "3d", 0.5, 0, 0.5]], "relaxed_in": "r²SCAN", "starting_structure": "a measured one from the Crystallography Open Database", "slab": {"atoms": 36, "thickness_A": 12.2, "surface_cell": {"a": 5.48, "b": 9.67, "gamma": 73.5}}}, "ground_state": {"method": "r²SCAN", "program": "dft", "energy_above_hull_meV_per_atom": 0, "magnetic_order": "ferromagnetic", "kind_of_order_is_decided_in_this_method": false}, "notes_on_the_results": {"notes": ["Those differ slightly, which adds to the error of any difference between the runs, and can by itself fail a check.", "The cut breaks 25.6 Ce–Pt (3.10 to 3.29 Å), 7.9 Ce–B (3.05 Å), 7.9 Ce–Ce (3.82 Å), 3.9 Pt–B (2.12 Å) and 2.0 Pt–Pt (2.91 Å) bonds per nm², for the two new faces together.", "Another cut of this face, which the learned potential puts about as low or lower, wasn't calculated to the end or failed a check.", "The remaining notes are on the crystal's structure and ground state.", "The magnetic order is undecided, since the lowest states are too close to rank with confidence.", "The magnetic order is in doubt, since the runs that ranked the orders may have filled the orbitals differently.", "Spin–orbit coupling takes the ground state's density of states at the Fermi level from 0.36 to 0.04 per eV per atom."]}, "run_times": {"this_property": ["The learned potential PET-OMat, first guess at the structure, which DFT may not use (12 atoms): 8 s on 4 vCPUs (Intel Xeon).", "The learned potential PET-OMat, screening and relaxations of candidate slabs, 4 runs (at most 96 atoms): from 57 s (1 face) to 4.3 min (13 faces) on 16 vCPUs, summing to 9.1 min.", "r²SCAN relaxation in a fixed cell, 2 runs (36 atoms, spin-polarised, cell with vacuum): 5.5 min (28 k-points, 8 steps) and 6.5 min (35 k-points, 5 steps) on 16 vCPUs (AMD EPYC).", "r²SCAN single point, 3 runs (spin-polarised): from 11 s (12 atoms, 960 k-points) to 18 s (36 atoms, 60 k-points, cell with vacuum) on one H100 GPU, summing to 41 s.", "r²SCAN single point, 2 runs (spin-polarised): 36 s (12 atoms, 900 k-points) and 5.5 min (36 atoms, 70 k-points, cell with vacuum) on 16 vCPUs (AMD EPYC).", "r²SCAN single point (12 atoms, 980 k-points, spin-polarised): 10 min on 4 vCPUs (Intel Xeon 6975P-C).", "r²SCAN relaxation in a fixed cell, with its SCF unconverged, 5 runs (spin-polarised, cell with vacuum): from 29 min (36 atoms, 35 k-points) to 3.4 h (72 atoms, 20 k-points) on 16 vCPUs, summing to 8.8 h.", "r²SCAN relaxation in a fixed cell, with its SCF unconverged (72 atoms, 14 k-points, spin-polarised, cell with vacuum): 7.1 min on one H100 GPU.", "r²SCAN relaxation in a fixed cell, out of memory, 2 runs (72 atoms, spin-polarised, cell with vacuum): 2 s (20 k-points) and 3 s (14 k-points) on 32 vCPUs (AMD EPYC).", "r²SCAN relaxation in a fixed cell (24 atoms, 49 k-points, spin-polarised, cell with vacuum, 5 steps): 14 min on 16 vCPUs (AMD EPYC).", "r²SCAN relaxation in a fixed cell (48 atoms, 28 k-points, spin-polarised, cell with vacuum, 5 steps): 12 min on one H100 GPU.", "r²SCAN relaxation in a fixed cell (36 atoms, 35 k-points, spin-polarised, cell with vacuum, 5 steps): 2.8 h on 32 vCPUs (Intel Xeon).", "r²SCAN single point, with its SCF unconverged, 2 runs (spin-polarised, cell with vacuum): 23 min (24 atoms, 100 k-points) and 1.7 h (36 atoms, 70 k-points) on 16 vCPUs (AMD EPYC).", "r²SCAN single point, 2 runs (spin-polarised, cell with vacuum): 42 min (24 atoms, 100 k-points) and 2.3 h (36 atoms, 70 k-points) on 32 vCPUs (Intel Xeon).", "r²SCAN single point (48 atoms, 60 k-points, spin-polarised, cell with vacuum): 8.0 min on one H100 GPU.", "Together these used 371 vCPU-hours and 28 min of an H100.", "These runs were for 7 cuts of its faces together."]}}